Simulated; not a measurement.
{"formula": "NbNiRhGa", "space_group": "I-4m2", "property": "Bader charges", "method": {"name": "r²SCAN, with Bader's analysis of the density", "program": "our DFT code", "known_error": "In our tests on over 100 crystals, our DFT code's and VASP's mean charges of an element differed by 0.01 e in the median, and by about 0.3 e at most, in perchlorates, where our DFT code's match a calculation with all the electrons."}, "notes": ["A Bader charge is not an oxidation state: in a salt it's usually smaller, and in an alloy it also counts how the atoms share the space.", "Our own script averages the atoms' charges, and gives any maximum of the density on a bond between two like atoms of a non-metal or metalloid to those atoms.", "Electrons between the atoms, as in an electride, count as an atom's unless the density has a maximum there.", "The remaining notes are on the crystal's structure and ground state.", "r²SCAN can give a metal moments that are too large, or that the real one lacks, and can choose the wrong order."], "structure": {"cell": {"a": 3.984, "c": 7.081}, "sites": [["Nb", "2a", 0, 0, 0], ["Ni", "2c", 0, 0.5, 0.25], ["Rh", "2d", 0, 0.5, 0.75], ["Ga", "2b", 0, 0, 0.5]], "relaxed_in": "r²SCAN", "starting_structure": "a calculated one from the Alexandria database"}, "values": {"mean_charges_e": {"Nb": 1.24, "Ni": -0.32, "Rh": -1.01, "Ga": 0.09}, "mean_basin_volumes_Å3": {"Nb": 13.0, "Ni": 12.7, "Rh": 17.5, "Ga": 13.1}}, "ground_state": {"method": "r²SCAN", "program": "our DFT code", "energy_above_hull_meV_per_atom": 56, "magnetic_order": "ferromagnetic"}, "run_times": {"this_property": ["Our DFT code, r²SCAN single point with Bader charges (4 atoms, 3,888 k-points, spin-polarised): 2.1 min on 4 vCPUs (AMD EPYC)."]}}